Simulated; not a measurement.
{"formula": "CsCOF3", "space_group": "P2_1/c", "property": "infrared spectrum", "method": {"name": "r²SCAN, from the harmonic vibrations at Γ and the Born charges", "program": "dft", "known_error": "In our tests of r²SCAN on 200 measured infrared and Raman lines of 41 crystals, half of the frequencies were within 1.6% and nine in ten within 7%, soft ones worst, but no intensity was compared with a measurement."}, "notes": ["By symmetry, the optical modes are 18Ag + 18Bg, seen in Raman spectra alone; and 17Au + 16Bu, seen in infrared spectra alone.", "Only a few kinds of bond are examined in naming a mode's motion, so it may also stretch others.", "The lines are at their harmonic, transverse frequencies. Stability away from Γ wasn't calculated. Intensities are areas, averaged over directions and for a mole of the formula as it's written. A relative one has the largest as 100, and is null where symmetry forbids the line. Brackets give the direction of the field that is absorbed. Only the main shares of the kinetic energy are given.", "The remaining notes are on the crystal's structure and ground state.", "The gap of a halide in r²SCAN is typically 25 to 35% too narrow, by our tests."], "caution": "Some of these results are doubtful; see the notes after them.", "values": {"infrared_active_lines": 33, "strongest_line_cm-1": 1571, "its_intensity_km_per_mol": 793, "total_intensity_km_per_mol": 2757, "highest_polar_longitudinal_frequency_cm-1": 1630, "lines": [{"frequency_cm-1": 18, "symmetry": "Ag", "relative_intensity": null, "raman_active": true, "kinetic_energy": "F 71%, Cs 23%"}, {"frequency_cm-1": 32, "symmetry": "Au (∥ b)", "relative_intensity": 0, "raman_active": false, "kinetic_energy": "F 50%, Cs 42%"}, {"frequency_cm-1": 34, "symmetry": "Ag", "relative_intensity": null, "raman_active": true, "kinetic_energy": "Cs 60%, F 30%"}, {"frequency_cm-1": 36, "symmetry": "Bg", "relative_intensity": null, "raman_active": true, "kinetic_energy": "Cs 55%, F 39%"}, {"frequency_cm-1": 36, "symmetry": "Bu (⊥ b)", "relative_intensity": 0, "raman_active": false, "kinetic_energy": "F 88%", "motion": "turns COF₃ groups"}, {"frequency_cm-1": 39, "symmetry": "Ag", "relative_intensity": null, "raman_active": true, "kinetic_energy": "Cs 72%, F 18%"}, {"frequency_cm-1": 41, "symmetry": "Bg", "relative_intensity": null, "raman_active": true, "kinetic_energy": "F 71%, Cs 22%"}, {"frequency_cm-1": 43, "symmetry": "Bg", "relative_intensity": null, "raman_active": true, "kinetic_energy": "Cs 51%, F 41%"}, {"frequency_cm-1": 45, "symmetry": "Bu (⊥ b)", "relative_intensity": 0, "raman_active": false, "kinetic_energy": "Cs 63%, F 23%"}, {"frequency_cm-1": 46, "symmetry": "Au (∥ b)", "relative_intensity": 0, "raman_active": false, "kinetic_energy": "F 83%", "motion": "turns COF₃ groups"}, {"frequency_cm-1": 46, "symmetry": "Ag", "relative_intensity": null, "raman_active": true, "kinetic_energy": "Cs 56%, F 40%"}, {"frequency_cm-1": 54, "symmetry": "Au (∥ b)", "relative_intensity": 0, "raman_active": false, "kinetic_energy": "F 52%, Cs 38%"}, {"frequency_cm-1": 55, "symmetry": "Bu (⊥ b)", "relative_intensity": 1, "raman_active": false, "kinetic_energy": "F 71%, Cs 20%"}, {"frequency_cm-1": 60, "symmetry": "Bg", "relative_intensity": null, "raman_active": true, "kinetic_energy": "F 59%, Cs 29%"}, {"frequency_cm-1": 63, "symmetry": "Ag", "relative_intensity": null, "raman_active": true, "kinetic_energy": "F 65%, Cs 30%"}, {"frequency_cm-1": 68, "symmetry": "Au (∥ b)", "relative_intensity": 0, "raman_active": false, "kinetic_energy": "Cs 90%"}, {"frequency_cm-1": 76, "symmetry": "Bg", "relative_intensity": null, "raman_active": true, "kinetic_energy": "Cs 64%, F 29%"}, {"frequency_cm-1": 82, "symmetry": "Au (∥ b)", "relative_intensity": 2, "raman_active": false, "kinetic_energy": "F 60%, Cs 26%", "motion": "shifts COF₃ groups"}, {"frequency_cm-1": 83, "symmetry": "Ag", "relative_intensity": null, "raman_active": true, "kinetic_energy": "F 73%"}, {"frequency_cm-1": 84, "symmetry": "Bu (⊥ b)", "relative_intensity": 0, "raman_active": false, "kinetic_energy": "Cs 42%, F 41%"}, {"frequency_cm-1": 84, "symmetry": "Bg", "relative_intensity": null, "raman_active": true, "kinetic_energy": "F 82%", "motion": "turns COF₃ groups"}, {"frequency_cm-1": 85, "symmetry": "Ag", "relative_intensity": null, "raman_active": true, "kinetic_energy": "F 62%, Cs 18%"}, {"frequency_cm-1": 87, "symmetry": "Bu (⊥ b)", "relative_intensity": 0, "raman_active": false, "kinetic_energy": "F 88%", "motion": "turns COF₃ groups"}, {"frequency_cm-1": 89, "symmetry": "Au (∥ b)", "relative_intensity": 0, "raman_active": false, "kinetic_energy": "F 78%, Cs 16%", "motion": "turns COF₃ groups"}, {"frequency_cm-1": 90, "symmetry": "Bg", "relative_intensity": null, "raman_active": true, "kinetic_energy": "Cs 52%, F 34%"}, {"frequency_cm-1": 105, "symmetry": "Bg", "relative_intensity": null, "raman_active": true, "kinetic_energy": "O 48%, F 39%", "motion": "turns COF₃ groups"}, {"frequency_cm-1": 106, "symmetry": "Au (∥ b)", "relative_intensity": 2, "raman_active": false, "kinetic_energy": "O 46%, F 38%", "motion": "turns COF₃ groups"}, {"frequency_cm-1": 106, "symmetry": "Ag", "relative_intensity": null, "raman_active": true, "kinetic_energy": "O 45%, F 39%", "motion": "turns COF₃ groups"}, {"frequency_cm-1": 111, "symmetry": "Bu (⊥ b)", "relative_intensity": 3, "raman_active": false, "kinetic_energy": "O 40%, F 39%, Cs 16%", "motion": "turns COF₃ groups"}, {"frequency_cm-1": 115, "symmetry": "Ag", "relative_intensity": null, "raman_active": true, "kinetic_energy": "O 38%, F 35%, Cs 20%"}, {"frequency_cm-1": 117, "symmetry": "Bu (⊥ b)", "relative_intensity": 5, "raman_active": false, "kinetic_energy": "O 39%, F 33%, Cs 21%"}, {"frequency_cm-1": 119, "symmetry": "Bg", "relative_intensity": null, "raman_active": true, "kinetic_energy": "O 45%, F 39%"}, {"frequency_cm-1": 126, "symmetry": "Au (∥ b)", "relative_intensity": 0, "raman_active": false, "kinetic_energy": "O 46%, F 39%"}, {"frequency_cm-1": 411, "symmetry": "Ag", "relative_intensity": null, "raman_active": true, "kinetic_energy": "F 82%, O 18%", "motion": "bends COF₃ groups"}, {"frequency_cm-1": 411, "symmetry": "Bg", "relative_intensity": null, "raman_active": true, "kinetic_energy": "F 82%, O 18%", "motion": "bends COF₃ groups"}, {"frequency_cm-1": 412, "symmetry": "Au (∥ b)", "relative_intensity": 0, "raman_active": false, "kinetic_energy": "F 82%, O 18%", "motion": "bends COF₃ groups"}, {"frequency_cm-1": 415, "symmetry": "Bu (⊥ b)", "relative_intensity": 0, "raman_active": false, "kinetic_energy": "F 82%, O 17%", "motion": "bends COF₃ groups"}, {"frequency_cm-1": 416, "symmetry": "Bg", "relative_intensity": null, "raman_active": true, "kinetic_energy": "F 81%, O 18%", "motion": "bends COF₃ groups"}, {"frequency_cm-1": 416, "symmetry": "Ag", "relative_intensity": null, "raman_active": true, "kinetic_energy": "F 81%, O 18%", "motion": "bends COF₃ groups"}, {"frequency_cm-1": 416, "symmetry": "Au (∥ b)", "relative_intensity": 0, "raman_active": false, "kinetic_energy": "F 81%, O 18%", "motion": "bends COF₃ groups"}, {"frequency_cm-1": 417, "symmetry": "Bu (⊥ b)", "relative_intensity": 0, "raman_active": false, "kinetic_energy": "F 82%, O 18%", "motion": "bends COF₃ groups"}, {"frequency_cm-1": 546, "symmetry": "Au (∥ b)", "relative_intensity": 4, "raman_active": false, "kinetic_energy": "F 79%, O 19%", "motion": "bends COF₃ groups"}, {"frequency_cm-1": 550, "symmetry": "Ag", "relative_intensity": null, "raman_active": true, "kinetic_energy": "F 79%, O 20%", "motion": "bends COF₃ groups"}, {"frequency_cm-1": 552, "symmetry": "Bu (⊥ b)", "relative_intensity": 4, "raman_active": false, "kinetic_energy": "F 78%, O 20%", "motion": "bends COF₃ groups"}, {"frequency_cm-1": 553, "symmetry": "Bg", "relative_intensity": null, "raman_active": true, "kinetic_energy": "F 79%, O 20%", "motion": "bends COF₃ groups"}, {"frequency_cm-1": 575, "symmetry": "Bg", "relative_intensity": null, "raman_active": true, "kinetic_energy": "F 77%, O 23%", "motion": "bends COF₃ groups"}, {"frequency_cm-1": 575, "symmetry": "Ag", "relative_intensity": null, "raman_active": true, "kinetic_energy": "F 78%, O 22%", "motion": "bends COF₃ groups"}, {"frequency_cm-1": 579, "symmetry": "Bu (⊥ b)", "relative_intensity": 2, "raman_active": false, "kinetic_energy": "F 77%, O 22%", "motion": "bends COF₃ groups"}, {"frequency_cm-1": 579, "symmetry": "Au (∥ b)", "relative_intensity": 0, "raman_active": false, "kinetic_energy": "F 78%, O 22%", "motion": "bends COF₃ groups"}, {"frequency_cm-1": 586, "symmetry": "Au (∥ b)", "relative_intensity": 0, "raman_active": false, "kinetic_energy": "F 77%, O 18%", "motion": "bends COF₃ groups"}, {"frequency_cm-1": 586, "symmetry": "Bg", "relative_intensity": null, "raman_active": true, "kinetic_energy": "F 78%, O 16%", "motion": "bends COF₃ groups"}, {"frequency_cm-1": 586, "symmetry": "Ag", "relative_intensity": null, "raman_active": true, "kinetic_energy": "F 78%, O 16%", "motion": "bends COF₃ groups"}, {"frequency_cm-1": 587, "symmetry": "Bu (⊥ b)", "relative_intensity": 0, "raman_active": false, "kinetic_energy": "F 76%, O 18%", "motion": "bends COF₃ groups"}, {"frequency_cm-1": 792, "symmetry": "Bu (⊥ b)", "relative_intensity": 26, "raman_active": false, "kinetic_energy": "F 48%, O 27%, C 24%", "motion": "stretches C–F symmetrically"}, {"frequency_cm-1": 793, "symmetry": "Au (∥ b)", "relative_intensity": 0, "raman_active": false, "kinetic_energy": "F 48%, O 27%, C 25%", "motion": "stretches C–F symmetrically"}, {"frequency_cm-1": 797, "symmetry": "Ag", "relative_intensity": null, "raman_active": true, "kinetic_energy": "F 50%, O 28%, C 22%", "motion": "stretches C–F symmetrically"}, {"frequency_cm-1": 797, "symmetry": "Bg", "relative_intensity": null, "raman_active": true, "kinetic_energy": "F 50%, O 28%, C 23%", "motion": "stretches C–F symmetrically"}, {"frequency_cm-1": 854, "symmetry": "Au (∥ b)", "relative_intensity": 56, "raman_active": false, "kinetic_energy": "C 78%", "motion": "stretches C–F antisymmetrically"}, {"frequency_cm-1": 857, "symmetry": "Bu (⊥ b)", "relative_intensity": 18, "raman_active": false, "kinetic_energy": "C 79%", "motion": "stretches C–F antisymmetrically"}, {"frequency_cm-1": 865, "symmetry": "Ag", "relative_intensity": null, "raman_active": true, "kinetic_energy": "C 83%", "motion": "stretches C–F antisymmetrically"}, {"frequency_cm-1": 885, "symmetry": "Ag", "relative_intensity": null, "raman_active": true, "kinetic_energy": "C 83%", "motion": "stretches C–F antisymmetrically"}, {"frequency_cm-1": 893, "symmetry": "Bg", "relative_intensity": null, "raman_active": true, "kinetic_energy": "C 81%", "motion": "stretches C–F antisymmetrically"}, {"frequency_cm-1": 901, "symmetry": "Bu (⊥ b)", "relative_intensity": 76, "raman_active": false, "kinetic_energy": "C 85%", "motion": "stretches C–F antisymmetrically"}, {"frequency_cm-1": 914, "symmetry": "Bg", "relative_intensity": null, "raman_active": true, "kinetic_energy": "C 83%", "motion": "stretches C–F antisymmetrically"}, {"frequency_cm-1": 975, "symmetry": "Au (∥ b)", "relative_intensity": 0, "raman_active": false, "kinetic_energy": "C 83%", "motion": "stretches C–F antisymmetrically"}, {"frequency_cm-1": 1571, "symmetry": "Bu (⊥ b)", "relative_intensity": 100, "raman_active": false, "kinetic_energy": "C 62%, O 38%", "motion": "stretches C–O"}, {"frequency_cm-1": 1573, "symmetry": "Au (∥ b)", "relative_intensity": 44, "raman_active": false, "kinetic_energy": "C 62%, O 38%", "motion": "stretches C–O"}, {"frequency_cm-1": 1583, "symmetry": "Ag", "relative_intensity": null, "raman_active": true, "kinetic_energy": "C 62%, O 38%", "motion": "stretches C–O"}, {"frequency_cm-1": 1591, "symmetry": "Bg", "relative_intensity": null, "raman_active": true, "kinetic_energy": "C 63%, O 37%", "motion": "stretches C–O"}]}, "structure": {"cell": {"a": 5.906, "b": 7.764, "c": 9.513, "beta": 90.67}, "sites": [["Cs", "4e", 0.2289, 0.1567, 0.1811], ["C", "4e", 0.2397, 0.7062, 0.0645], ["O", "4e", 0.0689, 0.7076, 0.5818], ["F", "4e", 0.2659, 0.6282, 0.9324], ["F", "4e", 0.2746, 0.5668, 0.1582], ["F", "4e", 0.4504, 0.703, 0.5797]], "relaxed_in": "r²SCAN", "starting_structure": "a calculated one from the Materials Project"}, "ground_state": {"method": "r²SCAN", "program": "dft", "energy_above_hull_meV_per_atom": 0, "magnetic_order": "none"}, "notes_on_the_results": {"notes": ["The Born charges, as means over directions and each element's atoms, are 1.30 for Cs, 2.72 for C, −1.33 for O and −0.90 for F. A line's dipole needn't follow from the mean Born charges, since their principal values run from 2.36 to 3.40 for C, from −2.03 to −0.97 for O and from −1.66 to −0.44 for F.", "The lowest vibration at Γ, at 18 cm⁻¹, is too near zero to tell whether the crystal would distort."]}, "run_times": {"this_property": ["r²SCAN DFPT Γ-point phonons, permittivity and Born charges with their ground state (24 atoms, 24 k-points, further k-points of its own for the field's response): 42 s on 16 vCPUs (AMD EPYC)."]}}